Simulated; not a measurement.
{"formula": "Sc2BiSb", "space_group": "P6_3/mmc", "property": "surface energy and work function", "of": {"face": "(1 0 -1 0)", "termination": "Bi (out of Sc2Bi), with 2 Sc (out of Sc2Bi) at 1.21 Å and 2 Sb at 2.42 Å beneath it as cut"}, "method": {"name": "r²SCAN+rVV10 on a slab", "program": "our DFT code", "known_error": "In our r²SCAN tests, work functions were 0.2 eV too low on average and up to 0.7 (37 faces of 16 crystals), and five elements' mean surface energies within 21% of measurement; compounds' are untested."}, "notes": ["The surface stress is rough: in our test on one face of a metal, it went from 0.8 to 1.9 N/m with the mesh and the thickness.", "The cut isn't flat, but goes round some atoms.", "The cut breaks 6.9 Sc–Bi (3.01 Å) and 6.9 Sc–Sb (2.93 Å) bonds per nm², for the two new faces together.", "The slab is bare and stoichiometric. A learned potential (PET-OMat) chose its cut and starting positions, from which r²SCAN+rVV10 relaxed it. A reconstruction may have been missed, and no other thickness was tried.", "The values leave out spin–orbit coupling."], "values": {"surface_energy_J_per_m2": 0.96, "work_function_eV": 4.41, "tensile_surface_stress_averaged_over_directions_N_per_m": 0.5, "outer_atoms_move_out_from_slab_middle_A": {"Bi": -0.09}}, "structure": {"cell": {"a": 4.19, "c": 13.775}, "sites": [["Sc", "4f", "1/3", "2/3", 0.6197], ["Bi", "2c", "1/3", "2/3", 0.25], ["Sb", "2a", 0, 0, 0]], "relaxed_in": "r²SCAN+rVV10", "starting_structure": "a guess, made by putting other elements into another crystal's structure, and relaxing or resizing it with learned potentials", "slab": {"atoms": 24, "thickness_A": 10.9, "surface_cell": {"a": 4.19, "b": 13.77, "gamma": 90.0}}}, "ground_state": {"method": "r²SCAN+rVV10", "program": "our DFT code", "energy_above_hull_meV_per_atom": 0, "magnetic_order": "none"}, "repeats": [{"of": "a slab", "report": ["VASP repeated this slab, with its atoms where our DFT code left them. Its figures, with our DFT code's in brackets, are: surface energy 0.95 J/m² (0.96 J/m²); surface stress 0.5 N/m (0.5 N/m); work function 4.41 eV (4.41 eV).", "Its runs were for 2 slabs together."]}], "notes_on_the_results": {"notes": ["The remaining notes are on the crystal's structure and ground state.", "An estimate puts this formula's other structure higher. It rests on a stored DFT result in our DFT code's r²SCAN, shifted by a fit to the scale of our DFT code's r²SCAN+rVV10. Only the shift depends on a structure that a learned potential relaxed."]}, "run_times": {"this_property": ["The learned potential PET-OMat, first guess at the structure, which DFT may not use (8 atoms): 6 s on 4 vCPUs (AMD EPYC).", "The learned potential PET-OMat, screening and relaxations of candidate slabs, 3 runs (at most 112 atoms): from 27 s (1 face) to 3.0 min (14 faces) on 16 vCPUs, summing to 4.2 min.", "Our DFT code, r²SCAN+rVV10 relaxation in a fixed cell, 4 runs (cell with vacuum): from 34 s (24 atoms, 27 k-points, 4 steps) to 2.6 min (48 atoms, 15 k-points, 5 steps) on 16 vCPUs (Intel Xeon), summing to 5.5 min.", "Our DFT code, r²SCAN+rVV10 single point, 7 runs: from 35 s (16 atoms, 104 k-points, cell with vacuum) to 2.6 min (48 atoms, 28 k-points, cell with vacuum) on 16 vCPUs (Intel Xeon), summing to 8.5 min.", "Our DFT code, r²SCAN+rVV10 single point (8 atoms, 936 k-points): 2.4 min on 4 vCPUs (Intel Xeon).", "Together these used 5.0 vCPU-hours.", "These runs were for 4 cuts of its faces together."]}}